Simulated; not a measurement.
{"formula": "SrLaMg2Ni", "space_group": "P4/mmm", "property": "electric field gradients and quadrupole couplings", "method": {"name": "r²SCAN", "program": "our DFT code", "known_error": "In our tests on 74 crystals, 83 quadrupole couplings of various elements lay typically 10% from the measured ones, and within 25% four times in five, though small ones can be far off."}, "notes": ["The gradients are for atoms at rest. Vzz is the tensor's principal value of largest size. A coupling is the size of eQVzz/h, for the isotope's tabulated quadrupole moment Q (Stone, IAEA, INDC(NDS)-0833, 2021).", "The gradient at Ni is less sure than the known error says. In our repeats of gradients over 0.3 × 10²¹ V/m² that passed our other checks, our DFT code's and VASP's sizes differed by over a quarter at 17 of 48 sites of Ni and 12 of 44 of Ir, against 4% of all others."], "caution": "Some of these results are doubtful; see the notes after them.", "values": {"sites": {"Sr": {"Vzz_1e21_V_per_m2": 1.19, "asymmetry": 0.0, "isotope": "87Sr", "quadrupole_coupling_size_MHz": 8.79, "highest_NQR_line_MHz": 1.46}, "La": {"Vzz_1e21_V_per_m2": 4.01, "asymmetry": 0.0, "Vzz_axis": "along c (towards a neighbouring Ni)", "isotope": "139La", "quadrupole_coupling_size_MHz": 20.0, "highest_NQR_line_MHz": 4.28}, "Mg": {"Vzz_1e21_V_per_m2": -2.84, "asymmetry": 0.38, "isotope": "25Mg", "quadrupole_coupling_size_MHz": 13.7, "highest_NQR_line_MHz": 3.99}, "Ni": {"Vzz_1e21_V_per_m2": 15.3, "asymmetry": 0.0, "isotope": "61Ni", "quadrupole_coupling_size_MHz": 59.9, "highest_NQR_line_MHz": 30.0}}}, "structure": {"cell": {"a": 5.292, "c": 5.077}, "sites": [["Sr", "1a", 0, 0, 0], ["La", "1c", 0.5, 0.5, 0], ["Mg", "2e", 0, 0.5, 0.5], ["Ni", "1d", 0.5, 0.5, 0.5]], "relaxed_in": "r²SCAN", "starting_structure": "a calculated one from the Alexandria database"}, "ground_state": {"method": "r²SCAN", "program": "our DFT code", "energy_above_hull_meV_per_atom": 44, "magnetic_order": "none"}, "notes_on_the_results": {"notes": ["At Sr, Mg and Ni, a coarser mesh of k-points may change the gradient by up to a quarter, or by 0.04 × 10²¹ V/m² where it is small."]}, "run_times": {"this_property": ["Our DFT code, r²SCAN single point with electric field gradients, 2 runs (5 atoms): 23 s (1,296 k-points) and 39 s (2,662 k-points) on 4 vCPUs (AMD EPYC)."]}}